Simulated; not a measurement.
{"formula": "Ag2Ga6Al", "space_group": "R3", "property": "plasma frequency and Fermi velocity", "method": {"name": "r²SCAN", "program": "The DFT code and BoltzTraP2 26.3.1", "known_error": "In our tests on 28 metals, its plasma frequencies missed the measured ones by 13% in the median and were mostly too high, most of all in the magnets Fe and FeSn, at 1.7 and 2.6 times the measured."}, "notes": ["BoltzTraP2 interpolated the bands from 1806 irreducible k-points. The sums over the Fermi surface are at 300 K, without spin–orbit coupling. The plasma frequency is Drude's, unscreened. All electrons are taken to have one mean free path λ, which isn't calculated. Correlations that make electrons heavier are left out."], "values": {"plasma_frequency_eV": 7.01, "rms_fermi_velocity_1e5_m_per_s": 9.88, "resistivity_times_mean_free_path_1e-16_ohm_m2": 10.7, "lowest_plasma_frequency_eV": 6.97, "highest_plasma_frequency_eV": 7.04, "resistivity_times_mean_free_path_along_best_axis_1e-16_ohm_m2": 10.6, "resistivity_times_mean_free_path_along_worst_axis_1e-16_ohm_m2": 10.9}, "structure": {"cell": {"a": 7.01, "c": 11.423}, "sites": [["Ag", "3a", 0, 0, 0], ["Ag", "3a", 0, 0, 0.2443], ["Ga", "9b", 0.0209, 0.2696, 0.5936], ["Ga", "9b", 0.0796, 0.6903, 0.0849], ["Al", "3a", 0, 0, 0.7713]], "relaxed_in": "r²SCAN", "starting_structure": "a calculated one from the Alexandria database"}, "ground_state": {"method": "r²SCAN", "program": "dft", "energy_above_hull_meV_per_atom": 119, "magnetic_order": "none"}, "notes_on_the_results": {"notes": ["The plasma frequency is 7.04 eV in the ab plane and 6.97 along c, with a root mean square of 7.01. On their own k-mesh, these sums have 0.35 states per eV and atom at the Fermi level.", "The resistivity times λ is 10.6 × 10⁻¹⁶ Ω m² in the ab plane and 10.9 along c, with a harmonic mean of 10.7."]}, "run_times": {"this_property": ["r²SCAN single point with band energies, 7 runs (9 atoms, 7×7×7 k-mesh): from 10 s (bands at 83 k-points) to 66 s (bands at 1,806 k-points) on 16 vCPUs, summing to 2.9 min.", "BoltzTraP2, band interpolation and Boltzmann transport, 4 runs (9 atoms, 6 bands): from 11 s (83 irreducible k-points) to 22 s (1,806 irreducible k-points) on 4 vCPUs (AMD EPYC), summing to 56 s.", "Together these used 50 vCPU-minutes."]}}